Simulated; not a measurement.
{"formula": "Sr2CaAu4Al3", "space_group": "P-4m2", "property": "orbital make-up of the electronic states", "method": {"name": "r²SCAN, with Löwdin's projections of the states", "program": "our DFT code", "known_error": "In our tests on 61 crystals, our DFT code and VASP agreed within 0.05 eV on a centre and 1 point on a share nine times in ten, but another choice of orbitals often changes a share by 10 to 60% of itself, and typically moves a centre by 0.1 eV, or by 0.3 for an early metal's d and 0.7 for a metal's p."}, "notes": ["Our DFT code projects the states on free atoms' orbitals, made orthogonal by Löwdin's method, and our own script averages over energy, so counts and shares are approximate.", "A shell's centre is the mean energy of the middle 80% of its filled states, over all its element's atoms, and its marks are the means around their 10% and 90% points. Its count includes its share of the bonds, so a formally empty shell has one too.", "Energies are from the Fermi level, and states are counted down to −12 eV, or −17 for Al 3p. A shell may have gaps between its marks, so its centre is a mean and needn't be a level. Weight in a distant band can pull a mark far out, and the centre too.", "Densities of states are of both spins, and are converged to about 5%, except beside narrow peaks and in dips. Those at the Fermi level are averaged over about 0.1 eV, so beside a steep edge they take in its tail.", "The rest of the states lies in shells that aren't named, such as most elements' outer s, or in no orbital, as between the atoms. Most metals' empty p shells aren't projected on, so their neighbours' counts and shares take in part of that weight.", "The empty d shells of Sr and Ca are projected on for the shares, and not for the counts.", "The d shells of Sr and Ca are wide enough to take in part of the neighbours' states, so their weight at the Fermi level can be too high.", "These states are calculated without spin–orbit coupling, which would split Au 5d."], "structure": {"cell": {"a": 4.617, "c": 10.898}, "sites": [["Sr", "2g", 0, 0.5, 0.2703], ["Ca", "1a", 0, 0, 0], ["Au", "1c", 0.5, 0.5, 0.5], ["Au", "1d", 0, 0, 0.5], ["Au", "2g", 0, 0.5, 0.8452], ["Al", "1b", 0.5, 0.5, 0], ["Al", "2g", 0, 0.5, 0.6119]], "relaxed_in": "r²SCAN", "starting_structure": "a calculated one from the Alexandria database"}, "values": {"filled_shells": {"Au 5d": {"electrons_per_atom": 9.7, "centre_eV": -5.15, "lower_mark_eV": -6.1, "upper_mark_eV": -4.4}, "Al 3p": {"electrons_per_atom": 2.7, "centre_eV": -2.65, "lower_mark_eV": -6.1, "upper_mark_eV": -0.3}}, "states_at_the_fermi_level_per_eV_per_atom": 0.51, "mean_states_per_eV_per_atom_in_ranges_from_the_fermi_level": {"−1.5 to 0 eV": 0.43, "−0.3 to 0 eV": 0.48, "0 to 0.3 eV": 0.47, "0 to 1.5 eV": 0.48}, "shares_at_the_fermi_level_percent": {"Al 3p": 42, "Sr 4d": 23, "Ca 3d": 9, "Au 5d": 7, "the rest": 18}, "states_at_the_fermi_level_per_eV_per_atom_of_its_element": {"Sr 4d": 0.6, "Ca 3d": 0.47, "Au 5d": 0.088, "Al 3p": 0.72}}, "ground_state": {"method": "r²SCAN", "program": "our DFT code", "energy_above_hull_meV_per_atom": 71, "magnetic_order": "none"}, "notes_on_the_results": {"notes": ["Within 1.5 eV of the Fermi level the density of states, per eV and atom and averaged over about 0.1 eV, is highest (0.53) at +0.50 eV. Within 1.5 eV of the Fermi level it is lowest (0.23) at the lower end of that range."]}, "run_times": {"this_property": ["Our DFT code, r²SCAN single point with density of states, 2 runs (10 atoms, 256 k-points, 1,176-point k-mesh for the density of states): 27 to 29 s each on 16 vCPUs (AMD EPYC).", "Of these, the runs added for the analysis of the shells (methods run: r²SCAN) used 7.7 vCPU-minutes.", "Of these, the runs added for the analysis of the Fermi level (methods run: r²SCAN) used 7.2 vCPU-minutes.", "A calculation may also rest on runs that weren't added for it."]}}